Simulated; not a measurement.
{"formula": "Ba2Pt4ZnGa3", "space_group": "P-4m2", "property": "Bader charges", "method": {"name": "r²SCAN, with Bader's analysis of the density", "program": "our DFT code", "known_error": "In our tests on over 100 crystals, our DFT code's and VASP's mean charges of an element differed by 0.01 e in the median, and by about 0.3 e at most, in perchlorates, where our DFT code's match a calculation with all the electrons."}, "notes": ["Sites are numbered by element in the order of the structure's list, and are given only where an element's atoms differ by 0.05 e or more.", "A Bader charge is not an oxidation state: in a salt it's usually smaller, and in an alloy it also counts how the atoms share the space.", "Our own script averages the atoms' charges, and gives any maximum of the density on a bond between two like atoms of a non-metal or metalloid to those atoms.", "Electrons between the atoms, as in an electride, count as an atom's unless the density has a maximum there.", "The values leave out spin–orbit coupling."], "structure": {"cell": {"a": 4.487, "c": 10.384}, "sites": [["Ba", "2g", 0, 0.5, 0.249], ["Pt", "1a", 0, 0, 0], ["Pt", "1b", 0.5, 0.5, 0], ["Pt", "2g", 0, 0.5, 0.6272], ["Zn", "1c", 0.5, 0.5, 0.5], ["Ga", "1d", 0, 0, 0.5], ["Ga", "2g", 0, 0.5, 0.8811]], "relaxed_in": "r²SCAN", "starting_structure": "a calculated one from the Alexandria database"}, "values": {"mean_charges_e": {"Ba": 1.31, "Pt": -1.11, "Zn": 0.38, "Ga": 0.48}, "charges_of_unlike_sites_e": {"Pt1": -0.95, "Pt2": -0.95, "Pt3": -1.28, "Ga1": 0.45, "Ga2": 0.5}, "mean_basin_volumes_Å3": {"Ba": 23.9, "Pt": 25.5, "Zn": 14.5, "Ga": 15.0}}, "ground_state": {"method": "r²SCAN", "program": "our DFT code", "energy_above_hull_meV_per_atom": 34, "magnetic_order": "none"}, "run_times": {"this_property": ["Our DFT code, r²SCAN single point with Bader charges (10 atoms, 432 k-points): 48 s on 4 vCPUs (AMD EPYC)."]}}